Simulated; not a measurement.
{"formula": "LaRu2", "space_group": "Fd-3m", "property": "relaxed structure and ground state", "method": {"name": "revPBE", "program": "dft", "in_general": "The crystal is relaxed with density functional theory in a plane-wave PAW code, using revPBE, a GGA functional, with spin. DFT starts from a learned potential's guess (PET-MAD or PET-OMat) where that lies near the starting structure, and from the starting structure too where the guess goes far. A few collinear magnetic orders are tried wherever a moment survives, and the relaxation keeps the starting symmetry unless such an order lowers it. All this is at 0 K, for perfectly ordered crystals, without zero-point energy, spin–orbit coupling, a Hubbard U or long-range dispersion forces."}, "values": {"volume_Å3_per_atom": 19.41, "density_g_per_cm3": 9.73, "formation_energy_eV_per_atom": -0.089, "band_gap_eV": 0.0, "magnetic_order": "none"}, "structure": {"origin_choice": 2, "cell": {"a": 7.751}, "sites": [["La", "8a", 0.125, 0.125, 0.125], ["Ru", "16d", 0.5, 0.5, 0.5]], "relaxed_in": "revPBE", "starting_structure": "a measured one from the Crystallography Open Database", "before_relaxation": {"space_group": "Fd-3m", "origin_choice": 2, "cell": {"a": 7.71}, "sites": [["La", "8a", 0.125, 0.125, 0.125], ["Ru", "16d", 0.5, 0.5, 0.5]]}}, "measured": ["Measured at an unlisted temperature: a = 7.710 Å (Dewees et al., Journal of the Less-Common Metals 86, L9, 1982; COD 1523459). The relaxed volume is 1.6% larger."], "notes_on_the_results": {"notes": ["Relaxed LaRu₂: space group Fd-3m, 6 atoms in the primitive cell, 19.41 Å³ per atom, 9.73 g/cm³", "Neighbours: La has 12 Ru at 3.21 Å and 4 La at 3.36 Å. Ru has 6 Ru at 2.74 Å and 6 La at 3.21 Å [icosahedron].", "Formation energy: −0.089 eV per atom, from double hcp La (space group P6_3/mmc) and hcp Ru (space group P6_3/mmc).", "Magnetism: no moments. No lower state came from starting with parallel or opposed spins.", "Band gap (revPBE): none, so it is a metal. The density of states at the Fermi level, averaged over about 0.1 eV, is 1.31 per eV per atom."]}, "run_times": {"this_calculation": ["revPBE single point, 17 runs: from 3 s (6 atoms, 7×7×7 k-mesh, light settings) to 28 s (12 atoms, 216 k-points, spin-polarised, light settings) on 4 vCPUs, summing to 2.3 min.", "revPBE relaxation (6 atoms, 7×7×7 k-mesh, 5 steps): 5 s on 4 vCPUs (AMD EPYC).", "revPBE single point with band energies (6 atoms, 7×7×7 k-mesh, bands at 72 k-points): 4 s on 4 vCPUs (AMD EPYC).", "Together these used 9.7 vCPU-minutes."]}}